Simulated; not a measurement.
{"formula": "Hf4GaC2As", "space_group": "P-6m2", "property": "electric field gradients and quadrupole couplings", "method": {"name": "r²SCAN", "program": "dft", "known_error": "In our tests on 74 crystals, 83 quadrupole couplings of various elements lay typically 10% from the measured ones, and within 25% four times in five, though small ones can be far off."}, "notes": ["The gradients are for atoms at rest. Vzz is the tensor's principal value of largest size. A coupling is the size of eQVzz/h, for the isotope's tabulated quadrupole moment Q (Stone, IAEA, INDC(NDS)-0833, 2021). A site's number counts its element's sites in the structure's order.", "Spin–orbit coupling is left out, which can move the gradients at and beside Hf. In our tests it moved some heavy elements' by next to nothing, and Bi's in Bi₂Se₃ by over half."], "caution": "Some of these results are doubtful; see the notes after them.", "values": {"sites": {"Hf1": {"Vzz_1e21_V_per_m2": -0.29, "asymmetry": 0.0, "isotope": "177Hf", "quadrupole_coupling_size_MHz": 24.0, "highest_NQR_line_MHz": 5.15}, "Hf2": {"Vzz_1e21_V_per_m2": 4.78, "asymmetry": 0.0, "isotope": "177Hf", "quadrupole_coupling_size_MHz": 390, "highest_NQR_line_MHz": 83.5}, "Ga": {"Vzz_1e21_V_per_m2": -16.7, "asymmetry": 0.0, "isotope": "69Ga", "quadrupole_coupling_size_MHz": 69.2, "highest_NQR_line_MHz": 34.6}, "C": {"Vzz_1e21_V_per_m2": 0.16, "asymmetry": 0.0}, "As": {"Vzz_1e21_V_per_m2": -2.81, "asymmetry": 0.0, "Vzz_axis": "along c", "isotope": "75As", "quadrupole_coupling_size_MHz": 21.1, "highest_NQR_line_MHz": 10.6}}}, "structure": {"cell": {"a": 3.356, "c": 13.137}, "sites": [["Hf", "2g", 0, 0, 0.355], ["Hf", "2h", "1/3", "2/3", 0.1665], ["Ga", "1a", 0, 0, 0], ["C", "2i", "2/3", "1/3", 0.2604], ["As", "1d", "1/3", "2/3", 0.5]], "relaxed_in": "r²SCAN", "starting_structure": "a calculated one from the Open Quantum Materials Database"}, "ground_state": {"method": "r²SCAN", "program": "dft", "energy_above_hull_meV_per_atom": 47, "magnetic_order": "none"}, "notes_on_the_results": {"notes": ["By Löwdin's projections, As's p orbital along the axis of Vzz holds 1.32 electrons, and the two across it 1.25 each on average. These counts move charge from anions to cations, so they compare only between sites with like neighbours, and to about 0.03 electron. In our tests an imbalance of under 0.2 electron followed the gradient poorly.", "At Hf1, Hf2, Ga and C, a coarser mesh of k-points may change the gradient by up to a quarter, or by 0.04 × 10²¹ V/m² where it is small."]}, "run_times": {"this_property": ["r²SCAN single point with electric field gradients (8 atoms, 4,032 k-points): 27 s on 16 vCPUs (AMD EPYC).", "r²SCAN single point with electric field gradients (8 atoms, 1,805 k-points): 41 s on 4 vCPUs (AMD EPYC).", "r²SCAN single point (8 atoms, 900 k-points): 36 s on 4 vCPUs (AMD EPYC).", "Together these used 12 vCPU-minutes."]}}